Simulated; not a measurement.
{"material": "amorphous SiO₂/largely crystalline HfO₂ with an oxide layer of 50% Mg and 50% Rb", "family": "dipole layers between amorphous silica and largely crystalline hafnia", "design": {"dopant": "Rb", "codopant": "Mg", "share": 50}, "added_cations_1e14_per_cm2": {"Mg": 3.63, "Rb": 3.63}, "method": "Learned potentials made this structure. NEP89 quenched the two films, and PET-MAD relaxed them, and then, with every mass set to 25 u, melted the middle of the stack at 5000 K, held it at 3200 K for 4.5 ps, cooled it to 1400 K in 9 ps and then to 100 K, and relaxed it. r²SCAN at 500 eV (PAW, Γ point, dipole correction) then relaxed it for up to 12 steps, towards 0.12 eV/Å. Atoms tagged 0 stayed where the potentials put them, and those tagged 2 moved as one body. The undoped stacks' and crystalline oxides' values were calculated beforehand in the DFT code, with the same PAW files. A threshold shift is the vacuum step of a blank, which is the same stack with a layer of HfO₂, less this stack's.", "check_against_measurements": "This method missed its check: for six elements, differences between mean shifts were 0.32 V off, where 0.25 was allowed and predicting no change gives 0.44. That supports a large change's direction, and not its size. The other quantities are unchecked. No measured shift was compared for Rb.", "limits": "There is no silicon channel, gate metal or fixed charge, and the layer was put at the interface by hand. The potentials have no explicit long-range electrostatics. PET-MAD's energies favour large dipoles more than r²SCAN's do, so it probably exaggerates differences between layers. The slab's free faces can set its gap. The melt's height is fixed by an assumed volume for each oxide, which the added thickness mostly repeats.", "note": "This is one small glass. Its step scatters from glass to glass by 0.6 to 1.2 V, depending on the layer, so only the mean of many is a prediction. A state's shares are as the DFT code divides it among the atoms, and another division would give other shares.", "zero_of_the_shifts": "The blank only adds HfO₂ to HfO₂, which should shift nothing, yet its vacuum step lies 0.26 ± 0.05 V from that of the stack with no layer, for an unknown cause. So the zero of these shifts is unsure by about that much, and those from the blank were mostly more negative than the measured ones.", "threshold_shift_of_all_cells_V": {"mean": -1.329, "standard_error": 0.092, "cells": 126, "mean_from_the_stack_with_no_layer": -1.071}, "r2SCAN": {"vacuum_step_hafnia_less_silica_eV": -0.866, "slab_gap_eV": 3.518, "highest_filled_state_shares": {"Si": 0.0, "O": 0.95, "Hf": 0.03, "Rb": 0.0, "Mg": 0.01}, "lowest_empty_state_shares": {"Si": 0.25, "O": 0.55, "Hf": 0.04, "Rb": 0.11, "Mg": 0.05}, "threshold_shift_V": -0.527, "largest_force_left_eV_per_angstrom": 0.113, "dopants": {"Mg": {"effective_coordination_number": 3.94, "oxygen_bond_angstrom": 2.026, "share_of_its_oxygens_on_Si": 0.25, "share_of_its_oxygens_on_Hf": 0.75}, "Rb": {"effective_coordination_number": 4.87, "oxygen_bond_angstrom": 2.945, "share_of_its_oxygens_on_Si": 0.5, "share_of_its_oxygens_on_Hf": 0.5}}, "Si_O_Si_bridges": 46, "oxygens_on_one_Si": 4, "O_O_bonds": 0}, "structure_from_the_learned_potentials": {"cell_angstrom": [10.5, 10.5, 29.0], "elements": "Si O O O O O O O O O Si Si O Si O O O O O Si O O Si Si Si O O Si O O O O O Si Si Si Si O O O Si O Si O O Si O Si O O O O O O O Si Si O O Si O Si Si O O Si O O O O O Si Hf Hf O Hf Hf O O O Hf O Hf O O O O O O O O O O O Hf Hf O O O O O O O O O O O Hf O O O Hf O Hf Hf O Hf O O Hf O Hf Hf O O Hf O O Hf O O Hf Hf O Hf O O O Hf O Hf O O Hf O Rb O Mg Rb O O O Mg O Rb Rb Mg Mg", "tags": "01001000000011111010000110011010001111010101011010101011001001100001111011121212221222222221112211222112122112121211121212221112211121211112122111111111111111", "positions_angstrom": [[1.001, 0.464, 6.377], [0.682, 8.817, 10.239], [0.733, 9.462, 5.75], [10.414, 1.648, 6.036], [5.253, 8.489, 14.773], [9.079, 9.995, 8.714], [3.467, 5.588, 7.589], [7.79, 6.24, 5.389], [2.524, 7.428, 5.764], [0.857, 7.606, 7.702], [3.625, 1.691, 6.841], [9.263, 5.832, 5.972], [0.203, 1.532, 13.09], [3.836, 0.511, 11.984], [6.225, 3.908, 11.939], [8.712, 4.818, 12.371], [5.084, 8.005, 12.196], [1.061, 4.887, 7.939], [3.666, 9.914, 13.135], [0.24, 6.236, 8.332], [2.949, 3.075, 7.327], [9.174, 3.035, 8.069], [0.988, 7.881, 6.1], [8.744, 6.471, 12.734], [2.272, 4.547, 11.203], [4.939, 6.402, 5.441], [7.831, 2.153, 6.011], [0.885, 1.779, 11.686], [10.351, 6.339, 9.851], [4.55, 7.909, 7.521], [2.418, 1.182, 11.645], [6.599, 3.22, 8.069], [0.977, 0.293, 7.983], [2.572, 4.368, 8.202], [7.711, 4.138, 11.279], [0.14, 10.23, 9.33], [0.597, 7.259, 10.92], [7.412, 6.904, 11.924], [10.41, 6.859, 5.379], [7.251, 9.077, 10.588], [3.802, 6.824, 6.556], [8.056, 2.663, 10.545], [9.294, 2.764, 6.445], [7.743, 4.856, 9.801], [5.089, 1.95, 6.173], [6.326, 7.83, 11.171], [2.852, 4.244, 9.736], [7.906, 3.385, 9.046], [1.091, 3.448, 11.474], [3.947, 0.714, 8.074], [4.966, 2.361, 10.054], [9.305, 6.053, 7.596], [0.19, 0.943, 10.418], [6.349, 5.993, 7.551], [3.638, 4.064, 12.011], [4.883, 3.06, 11.55], [7.565, 9.588, 9.045], [6.233, 4.165, 5.614], [2.884, 7.59, 13.992], [6.339, 5.727, 5.944], [6.504, 0.295, 8.819], [5.015, 0.835, 9.338], [4.214, 8.39, 13.548], [2.498, 0.951, 5.929], [7.126, 8.416, 8.026], [6.422, 2.822, 6.482], [9.533, 4.225, 5.719], [1.838, 6.157, 11.338], [5.676, 7.15, 9.843], [4.77, 1.761, 12.553], [4.495, 10.424, 10.6], [5.906, 7.376, 8.256], [1.822, 2.926, 19.456], [8.882, 2.872, 19.457], [1.58, 9.53, 17.889], [8.852, 7.022, 23.192], [5.299, 8.621, 19.05], [1.849, 8.276, 21.608], [5.573, 6.577, 18.654], [1.852, 0.302, 21.802], [3.601, 9.689, 22.091], [5.351, 8.277, 21.61], [7.054, 5.248, 18.141], [0.105, 5.872, 23.616], [3.601, 3.066, 23.563], [8.852, 5.55, 21.806], [0.102, 8.312, 23.564], [5.35, 3.026, 21.606], [7.098, 3.064, 23.562], [7.101, 8.315, 23.567], [3.603, 0.626, 23.616], [1.59, 1.636, 17.752], [1.862, 4.439, 18.005], [9.121, 9.498, 17.88], [3.602, 4.437, 22.091], [0.102, 9.687, 22.094], [5.407, 3.834, 18.02], [3.615, 4.108, 19.982], [0.102, 3.064, 23.561], [7.101, 0.625, 23.621], [1.852, 3.027, 21.606], [3.014, 6.832, 19.202], [0.084, 4.253, 19.937], [3.602, 5.875, 23.619], [0.384, 6.402, 16.438], [8.851, 8.277, 21.61], [5.354, 0.301, 21.802], [0.098, 0.393, 18.386], [5.351, 0.47, 18.53], [5.35, 5.551, 21.803], [0.064, 9.539, 20.009], [7.101, 9.687, 22.096], [3.8, 5.95, 16.392], [1.853, 7.022, 23.19], [5.33, 2.455, 19.551], [7.23, 1.676, 19.497], [7.36, 0.247, 17.843], [8.851, 0.3, 21.807], [6.538, 8.859, 17.356], [5.352, 1.772, 23.19], [8.561, 6.707, 18.232], [8.851, 1.773, 23.191], [5.351, 7.022, 23.192], [7.1, 5.876, 23.616], [3.56, 9.466, 19.952], [3.318, 0.276, 17.859], [7.165, 9.25, 19.886], [0.102, 0.625, 23.617], [1.853, 1.774, 23.189], [0.106, 1.737, 19.871], [0.228, 7.061, 19.462], [1.868, 8.33, 19.519], [7.1, 4.438, 22.091], [3.447, 1.684, 19.458], [0.103, 4.438, 22.091], [6.854, 0.839, 16.085], [9.074, 1.56, 17.756], [6.906, 5.834, 16.262], [8.953, 8.266, 19.454], [1.854, 5.552, 21.8], [0.053, 5.508, 18.216], [3.598, 8.316, 23.561], [8.851, 3.026, 21.608], [3.794, 5.321, 18.285], [7.222, 4.226, 19.968], [1.961, 2.58, 15.134], [4.089, 8.866, 17.428], [2.22, 6.77, 15.634], [8.776, 2.461, 14.889], [3.828, 0.853, 16.101], [8.793, 6.803, 14.255], [10.086, 7.301, 12.171], [5.34, 10.057, 15.925], [8.934, 4.229, 17.856], [0.616, 9.374, 13.867], [5.37, 3.205, 15.251], [5.434, 7.262, 16.315], [8.729, 6.727, 16.104]]}, "structure_after_r2SCAN": {"cell_angstrom": [10.5, 10.5, 29.0], "elements": "Si O O O O O O O O O Si Si O Si O O O O O Si O O Si Si Si O O Si O O O O O Si Si Si Si O O O Si O Si O O Si O Si O O O O O O O Si Si O O Si O Si Si O O Si O O O O O Si Hf Hf O Hf Hf O O O Hf O Hf O O O O O O O O O O O Hf Hf O O O O O O O O O O O Hf O O O Hf O Hf Hf O Hf O O Hf O Hf Hf O O Hf O O Hf O O Hf Hf O Hf O O O Hf O Hf O O Hf O Rb O Mg Rb O O O Mg O Rb Rb Mg Mg", "tags": "01001000000011111010000110011010001111010101011010101011001001100001111011121212221222222221112211222112122112121211121212221112211121211112122111111111111111", "positions_angstrom": [[1.001, 0.464, 6.377], [0.717, 8.818, 10.202], [0.733, 9.462, 5.75], [10.414, 1.648, 6.036], [5.469, 8.441, 14.591], [9.079, 9.995, 8.714], [3.467, 5.588, 7.589], [7.79, 6.24, 5.389], [2.524, 7.428, 5.764], [0.857, 7.606, 7.702], [3.625, 1.691, 6.841], [9.263, 5.832, 5.972], [0.339, 1.467, 13.099], [3.882, 0.522, 11.953], [6.243, 3.934, 11.918], [8.728, 4.866, 12.365], [5.065, 8.03, 12.077], [1.061, 4.887, 7.939], [3.738, 9.944, 13.12], [0.24, 6.236, 8.332], [2.949, 3.075, 7.327], [9.174, 3.035, 8.069], [0.988, 7.881, 6.1], [8.78, 6.526, 12.716], [2.283, 4.542, 11.194], [4.939, 6.402, 5.441], [7.831, 2.153, 6.011], [0.94, 1.756, 11.673], [10.355, 6.341, 9.846], [4.55, 7.909, 7.521], [2.484, 1.201, 11.56], [6.599, 3.22, 8.069], [0.977, 0.293, 7.983], [2.572, 4.368, 8.202], [7.734, 4.169, 11.27], [0.147, 10.226, 9.329], [0.634, 7.267, 10.887], [7.425, 6.931, 11.934], [10.41, 6.859, 5.379], [7.265, 9.082, 10.579], [3.802, 6.824, 6.556], [8.077, 2.684, 10.548], [9.294, 2.764, 6.445], [7.754, 4.868, 9.784], [5.089, 1.95, 6.173], [6.35, 7.83, 11.14], [2.854, 4.213, 9.73], [7.906, 3.385, 9.046], [1.111, 3.438, 11.479], [3.947, 0.714, 8.074], [4.993, 2.376, 10.029], [9.305, 6.053, 7.596], [0.21, 0.944, 10.409], [6.349, 5.993, 7.551], [3.66, 4.077, 11.993], [4.905, 3.079, 11.521], [7.565, 9.588, 9.045], [6.233, 4.165, 5.614], [2.999, 7.603, 13.927], [6.339, 5.727, 5.944], [6.504, 0.295, 8.819], [5.025, 0.845, 9.328], [4.306, 8.413, 13.478], [2.498, 0.951, 5.929], [7.126, 8.416, 8.026], [6.422, 2.822, 6.482], [9.533, 4.225, 5.719], [1.865, 6.159, 11.299], [5.713, 7.117, 9.83], [4.802, 1.78, 12.525], [4.539, 10.424, 10.583], [5.906, 7.376, 8.256], [2.302, 2.815, 19.238], [9.354, 2.748, 19.252], [2.067, 9.413, 17.669], [9.343, 6.9, 22.977], [5.793, 8.516, 18.84], [2.34, 8.154, 21.393], [5.996, 6.467, 18.45], [2.343, 0.18, 21.587], [4.092, 9.566, 21.876], [5.842, 8.154, 21.395], [7.466, 5.123, 17.957], [0.595, 5.75, 23.4], [4.092, 2.943, 23.348], [9.342, 5.428, 21.591], [0.592, 8.19, 23.349], [5.841, 2.904, 21.391], [7.588, 2.942, 23.347], [7.592, 8.192, 23.352], [4.093, 0.503, 23.401], [2.074, 1.528, 17.54], [2.296, 4.329, 17.778], [9.625, 9.359, 17.646], [4.093, 4.315, 21.876], [0.592, 9.565, 21.879], [5.859, 3.709, 17.808], [4.085, 3.998, 19.758], [0.593, 2.942, 23.346], [7.591, 0.503, 23.406], [2.343, 2.905, 21.391], [3.427, 6.699, 18.939], [0.551, 4.141, 19.722], [4.093, 5.752, 23.404], [0.696, 6.301, 16.241], [9.341, 8.154, 21.395], [5.844, 0.179, 21.587], [0.59, 0.283, 18.182], [5.844, 0.341, 18.317], [5.841, 5.429, 21.588], [0.552, 9.436, 19.794], [7.592, 9.565, 21.881], [4.188, 5.838, 16.166], [2.344, 6.9, 22.975], [5.814, 2.337, 19.345], [7.712, 1.556, 19.282], [7.854, 0.127, 17.623], [9.341, 0.178, 21.592], [7.037, 8.732, 17.096], [5.843, 1.65, 22.975], [8.971, 6.574, 18.109], [9.342, 1.65, 22.976], [5.842, 6.9, 22.977], [7.591, 5.753, 23.401], [4.05, 9.339, 19.736], [3.807, 0.17, 17.653], [7.659, 9.14, 19.656], [0.593, 0.503, 23.402], [2.343, 1.652, 22.974], [0.596, 1.626, 19.666], [0.698, 6.966, 19.21], [2.349, 8.22, 19.312], [7.591, 4.316, 21.876], [3.93, 1.568, 19.254], [0.593, 4.316, 21.876], [7.357, 0.748, 15.88], [9.565, 1.438, 17.56], [7.293, 5.702, 16.096], [9.444, 8.162, 19.252], [2.345, 5.43, 21.584], [0.469, 5.385, 18.014], [4.088, 8.193, 23.346], [9.341, 2.904, 21.392], [4.233, 5.197, 18.052], [7.683, 4.088, 19.761], [2.44, 2.399, 14.874], [4.576, 8.75, 17.235], [2.546, 6.675, 15.542], [9.21, 2.661, 14.955], [4.343, 0.786, 15.926], [8.88, 6.965, 14.209], [10.115, 7.322, 12.118], [5.829, 9.982, 15.722], [9.368, 4.102, 17.646], [0.512, 9.285, 13.965], [5.816, 3.185, 15.042], [5.803, 7.174, 16.103], [9.037, 6.779, 16.047]]}, "run_times": ["melt and quench of 2 cells with the learned potential PET-MAD, 64 runs (158 atoms): 4,064 to 5,571 s each on 4 vCPUs (AMD EPYC).", "r²SCAN relaxation, 126 runs (158 atoms): 115 to 1,168 s each on 16 vCPUs (AMD EPYC, Intel Xeon).", "HSE06 single point, 4 runs (158 atoms): 514 to 966 s each on 16 vCPUs (AMD EPYC, Intel Xeon)."]}